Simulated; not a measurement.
{"property": "core-level binding energies and their shifts (XPS)", "surface": "β-Si₃N₄(0001) with 6.0 F and 6.0 NH per nm²", "species": "AlMe3 (trimethylaluminium), after a reaction on the surface. It is split into C2H6AlF (with F from the slab, with no bond to the surface) and CH3 (bonded to the surface's Si). Within the adsorbate 1 Al–C bond opened. Within the slab 1 Si–F bond opened.", "structure_from": "r²SCAN+rVV10 in our DFT code relaxed it, after a search with a learned potential. That search was for the whole adsorbate and met this product on the way, so other products may lie lower, and the barrier to it wasn't calculated. In that functional it lies at -0.95 eV from the clean slab and the free adsorbate.", "series": ["Core levels of the products of the adsorption of the methylaluminium chlorides on β-Si₃N₄(0001) with 6.0 F and 6.0 NH per nm², changing the number of Cl", "Core levels of the products of the adsorption of compounds of Al on β-Si₃N₄(0001) with 6.0 F and 6.0 NH per nm², changing the ligands", "Core levels of the products of the adsorption of the compounds MMe3 on β-Si₃N₄(0001) with 6.0 F and 6.0 NH per nm², changing the central atom M", "Core levels of the products of the adsorption of AlMe3 on β-Si₃N₄(0001), changing how the surface is ended"], "slab": "The slab was cut from the bulk crystal, with five atomic planes. Its lowest layers are held at the bulk's places, and their cut bonds are capped with H. Its top was annealed with the learned potential PET-MAD-S 1.6, and r²SCAN+rVV10 then chose among several forms. Here its cell has 45 Si, 60 N, 36 H, 9 F, Al and 3 C in all, on 1.50 nm², which makes 0.67 of the added species per nm². The crystal's own narrow channels run straight through the slab, to its held back. Its lowest empty level lies at its back.", "definition": "A binding energy is the energy that takes one electron out of that atom's core shell, with the other electrons relaxed and the nuclei held, as in the main line of an X-ray photoelectron spectrum (XPS). It counts from the clean face's vacuum level, with the substrate's own lines held where they are on the clean face, as spectra are aligned in practice. A measured spectrum counts from the sample's Fermi level, and so lies several eV lower, so it's the distances between the lines here, the substrate's included, that compare with one. A shift is this line less the other, so that a positive one is a higher binding energy. Its initial-state part is the change in the depth of the shell's Kohn–Sham level without a hole, and its final-state part is the rest, which is negative where the hole is better screened. Satellites, multiplets and vibrations are left out.", "method": "Plane-wave PAW DFT in VASP 6.6.1, in r²SCAN, HSE06 and PBEsol, all on that one structure, with a cutoff of 450 eV, real-space projectors, Gaussian smearing of 0.05 eV, the Γ point, and the Coulomb kernel cut off across the vacuum. The PAW files are Si_GW, N_GW, H, F, Al_GW and C. Each energy is the difference of two self-consistent total energies, with and without the hole (ΔSCF). The hole is spherical and has no spin, and the rest of the core is frozen. The runs have no spin. The electron leaves the slab. Our own classical correction turns the thin slab, with a hole in every cell, into a thick solid with one hole. It treats the hole as a charge in a layered dielectric (after Komsa and Pasquarello, Phys. Rev. Lett. 110, 095505, 2013), whose permittivity is the slab's own answer to a field in r²SCAN. With a hole the bands' fillings are held, with few or no empty bands, so VASP's warnings of too few bands and of their order are expected. The energy is minimised until a step gains under 3 meV, or for at most 16 steps (twice, if those still gain over 30), in PBEsol from the ground state's orbitals, and then in each other functional from the last one's. That aims at the state which grows out of the ground state, though where the hole pulls an empty level down, electrons can drift into it. Charges are Bader's, from critic2, and count the hole's own. They're only a rough guide to a shift, since a hole makes its atom's basin swell, and the border between two atoms of one element moves easily. So a species' gain of Bader electrons overstates what the hole draws from the slab, most of all where its atom is bonded to the surface. A bond here is a distance within about 0.4 Å of the sum of two covalent radii. For H that is 0.3 Å, so a line's fragment may be named without an H that bridges to the surface.", "scale": "The calculation gives only differences, so each functional is made to match one measured line of each element, which no shift depends on: Al 2p3/2 at 72.7 eV from the Fermi level in aluminium (as given by Preobrajenski et al., 2021), with HSE06 made to match r²SCAN on AlCl3 gas instead; C 1s at 290.84 eV in CH4 gas (as given by Wang and Chong, 2025); Si 2p3/2 at 107.1 eV in SiH4 gas (our estimate from the 107.3 eV that Ozaki et al., 2016 give for Si 2p, which we take for the doublet's centre); F 1s at 694.31 eV in HF gas (as given by Beach, 1985); N 1s at 405.52 eV in NH3 gas (as given by Jana and Herbert, 2023). ", "known_errors": "Our lab check was on OH, water and small molecules on oxides, half of them on TiO₂. r²SCAN missed 14 measured shifts between two lines of one element in one sample by 0.30 eV on average, or 11% of their mean size (HSE06 by 0.31 eV and PBEsol by 0.29 eV), and by 1.1 at most, and had the right sign in 14 of the 14 of 0.2 eV or more. It missed 4 distances between lines of unlike elements by 0.34 eV on average, or 0.16% (HSE06 by 0.26 eV and PBEsol by 0.53 eV), and by 0.5 at most. That met our own marks. It had no case like this one, with such a species on this sort of substrate, so these values' errors may be larger. The scale of Al is set in a metallic crystal, and carries over to other materials less well. On such scales r²SCAN's binding energies of gases were off from measurements by -0.1 to +0.1 eV for Sn, -1.2 to -0.3 eV for Ti, -1.1 to -0.3 eV for Cr, +0.3 to +0.4 eV for Fe and +0.2 to +0.9 eV for Co (at most 0.3%), and no other element was tested. A distance between such a line and another element's has that error too, and shifts between like compounds should be surer. On the molecules by which we chose the PAW files, r²SCAN's shifts differed on average from those of all-electron PySCF, whose whole core relaxes, by 0.15 eV for Al (6%; 6 molecules; 0.09 eV in the final-state part alone), 0.05 eV for C (1%; 10 molecules; 0.03 eV in the final-state part alone), 0.18 eV for Si (7%; 6 molecules; 0.11 eV in the final-state part alone), 0.03 eV for F (3%; 8 molecules; 0.01 eV in the final-state part alone) and 0.04 eV for N (1%; 8 molecules; 0.02 eV in the final-state part alone). In tests on a few insulators and semiconductors, a line moved by 0.03 eV on average and 0.16 at most with the holes twice as far apart, at the same coverage (21 holes, in PBEsol); by 0.03 eV on average and 0.10 at most with a thicker slab (9 holes, in PBEsol); by 0.01 eV on average and 0.08 at most with a finer k-mesh (15 holes, in PBEsol); by 0.03 eV on average and 0.13 at most with a cutoff of 600 eV and exact projectors (9 holes, in r²SCAN). Between our thin slabs of one compound, the distance of the substrate's own lines from each other varies by up to about 0.4 eV (0.7 in SrTiO₃). No shift of a surface species from a free molecule was checked against measurements, and such a one also has the error of the face's vacuum level. The lines are for this coverage, and include the field of the species in the other cells. In three PBEsol tests outside metals, a quarter of the coverage moved a line by 0.14 to 0.37 eV, or 14 to 27% of the species' change to the vacuum level. A line also depends on its structure: bonds 0.02 Å shorter moved one molecule's Hf 4f by 0.22 eV.", "substrate": {"about": "Its own lines are of a hole on one atom near the clean slab's middle, which is only 4 Å under its outermost atoms, moved by their initial-state shifts to the mean of that element's atoms there.", "binding_energy_eV": {"Si 2p3/2": {"r²SCAN": 106.79, "HSE06": 106.86, "PBEsol": 106.63}, "N 1s": {"r²SCAN": 402.71, "HSE06": 402.8, "PBEsol": 402.81}}, "standard_deviation_of_those_atoms'_levels_in_r²SCAN_eV": {"Si": 0.01, "N": 0.11}, "electronic_permittivity_in_the_slab's_middle_in_r²SCAN": 4.0, "change_of_the_vacuum_level_from_the_clean_face's_in_r²SCAN_eV": -0.4}, "lines": [{"line": "Al 2p3/2", "atom": "Al1", "which_is": "Al in C2H6Al, bonded to 2 C, and to F of the surface", "atoms_like_it_with_itself": 1, "bond_lengths_ang": {"C": [1.94, 1.94], "surface F": [1.69]}, "height_over_the_clean_face's_outermost_heavy_atom_ang": 2.1, "binding_energy_eV": {"r²SCAN": 79.76, "HSE06": 79.78, "PBEsol": 79.62}, "shifts": [{"from": "free AlMe3's Al bonded to 3 C", "eV": {"r²SCAN": 0.42, "HSE06": 0.48, "PBEsol": 0.3}, "initial-state_part_in_r²SCAN_eV": 1.19, "final-state_part_in_r²SCAN_eV": -0.77}], "in_r²SCAN": {"bader_charge_without_and_with_the_hole_e": [2.31, 2.42], "species'_gain_of_bader_electrons_with_the_hole": 0.19, "correction_for_the_hole's_images_already_included_eV": 2.45}}, {"line": "C 1s", "atom": "C2", "which_is": "C in CH3, bonded to 3 H, and to Si of the surface", "atoms_like_it_with_itself": 1, "bond_lengths_ang": {"H": [1.09, 1.09, 1.09], "surface Si": [1.87]}, "height_over_the_clean_face's_outermost_heavy_atom_ang": 0.4, "binding_energy_eV": {"r²SCAN": 289.82, "HSE06": 289.87, "PBEsol": 289.79}, "shifts": [{"from": "free AlMe3's C bonded to 3 H and Al", "eV": {"r²SCAN": 0.36, "HSE06": 0.39, "PBEsol": 0.25}, "initial-state_part_in_r²SCAN_eV": 1.68, "final-state_part_in_r²SCAN_eV": -1.32}], "in_r²SCAN": {"bader_charge_without_and_with_the_hole_e": [-0.77, -1.45], "species'_gain_of_bader_electrons_with_the_hole": 0.23, "correction_for_the_hole's_images_already_included_eV": 2.18}}, {"line": "C 1s", "atom": "C3", "which_is": "C in C2H6Al, bonded to 3 H and Al", "atoms_like_it_with_itself": 2, "bond_lengths_ang": {"H": [1.09, 1.09, 1.09], "Al": [1.94]}, "height_over_the_clean_face's_outermost_heavy_atom_ang": 2.7, "binding_energy_eV": {"r²SCAN": 289.3, "HSE06": 289.36, "PBEsol": 289.35}, "shifts": [{"from": "free AlMe3's C bonded to 3 H and Al", "eV": {"r²SCAN": -0.16, "HSE06": -0.12, "PBEsol": -0.19}, "initial-state_part_in_r²SCAN_eV": 0.66, "final-state_part_in_r²SCAN_eV": -0.82}], "in_r²SCAN": {"bader_charge_without_and_with_the_hole_e": [-0.71, -1.37], "species'_gain_of_bader_electrons_with_the_hole": 0.1, "correction_for_the_hole's_images_already_included_eV": 2.52}}, {"line": "Si 2p3/2", "atom": "Si4", "which_is": "surface Si bonded to 3 N, and to C of the species", "atoms_like_it_with_itself": 1, "bond_lengths_ang": {"N": [1.7, 1.74, 1.74], "species C": [1.87]}, "height_over_the_clean_face's_outermost_heavy_atom_ang": -1.2, "binding_energy_eV": {"r²SCAN": 106.63, "HSE06": 106.69, "PBEsol": 106.5}, "shifts": [{"from": "the substrate's own line", "eV": {"r²SCAN": -0.16, "HSE06": -0.17, "PBEsol": -0.13}, "initial-state_part_in_r²SCAN_eV": -0.28, "final-state_part_in_r²SCAN_eV": 0.12}], "in_r²SCAN": {"bader_charge_without_and_with_the_hole_e": [3.02, 2.76], "correction_for_the_hole's_images_already_included_eV": 2.0}}, {"line": "F 1s", "atom": "F5", "which_is": "surface F bonded to Al of the species", "atoms_like_it_with_itself": 1, "bond_lengths_ang": {"species Al": [1.69]}, "hydrogen_bonds": ["accepted from N, 2.03 Å from the H"], "height_over_the_clean_face's_outermost_heavy_atom_ang": 0.8, "binding_energy_eV": {"r²SCAN": 690.71, "HSE06": 690.62, "PBEsol": 690.67}, "in_r²SCAN": {"bader_charge_without_and_with_the_hole_e": [-0.87, -0.04], "correction_for_the_hole's_images_already_included_eV": 2.29}}], "agreement_of_the_functionals": {"shifts_whose_sign_they_agree_on": 4, "shifts_whose_sign_they_disagree_on": 0, "their_mean_span": "0.11 eV, or 40% of the shifts' mean size"}, "clean_face's_top_atoms'_binding_energies_in_r²SCAN_eV": ["F bonded to Si, 0.0 Å deep: 691.83", "Si bonded to F and 3 N, 1.3 Å deep: 107.45", "Si bonded to 4 N, 2.7 Å deep: 106.91"], "structure": {"about": "In Å, with z along the outward normal. The atoms with lines are numbered, and the rest of the species and the slab's nearest atoms follow.", "cell_ang": [[13.158, 0.0, 0.0], [-6.579, 11.395, 0.0], [0.0, 0.0, 23.0]], "atoms": ["Al1 0.00 0.00 0.00", "C2 -0.19 -2.11 -1.75", "C3 1.83 -0.31 0.56", "Si4 -0.70 -2.89 -3.36", "F5 -0.18 1.00 -1.34", "H 2.14 0.45 1.29", "H 2.54 -0.26 -0.27", "H 1.95 -1.28 1.05", "C -1.64 -0.35 0.97", "H -2.50 -0.44 0.30", "H -1.88 0.48 1.65", "H -1.59 -1.25 1.58", "H -0.77 -2.61 -0.96", "H -0.51 -1.07 -1.84", "H 0.88 -2.19 -1.56", "N -0.03 -4.45 -3.47", "N -0.22 -2.09 -4.84", "N -2.42 -3.10 -3.28", "H -0.07 2.60 -2.60", "H -2.26 0.09 -2.58", "H 1.42 -0.11 -2.71", "H 0.04 -4.98 -2.60", "N 1.81 -0.68 -3.45", "N -2.51 -0.35 -3.45", "F 2.20 2.06 -2.12", "F 3.98 -1.70 -2.14", "F -2.64 2.10 -2.13", "Si -0.70 -2.90 -6.29", "Si -3.07 -4.68 -3.43", "Si -3.46 -1.75 -3.42", "N -0.02 3.17 -3.44", "Si 0.80 -0.70 -4.83", "Si 0.46 -5.33 -4.84", "Si 3.50 -0.87 -3.42", "F -4.41 -1.76 -2.14", "N -2.42 -3.11 -6.29", "N 0.01 -4.49 -6.30", "N -0.23 0.70 -4.74", "F -2.57 -5.49 -2.14"]}, "run_times": ["the ground state of a slab in VASP, in PBEsol and then r²SCAN and then HSE06, with its answer to a field (154 atoms): 2,018 s on 16 vCPUs (AMD EPYC).", "a core hole of a slab in VASP, in PBEsol and then r²SCAN and then HSE06, 5 runs (154 atoms): 893 to 1,080 s each on 16 vCPUs (AMD EPYC, Intel Xeon)."]}